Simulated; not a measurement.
{"step": "AlI3* → AlI2* + I*", "covered_by": "Br*, 12 in the cell, or 8.6 a nm²", "face": "Al₃Ti(110)", "about": "Part of a network of reactions for the thermal atomic layer deposition of Al3Ti on itself. The slab was cut from the crystal at rev-vdW-DF2's lattice (a = 3.833, c = 8.610 Å), and is 8.1 Å thick, with its lowest 57% of atoms held and Al outermost. In rev-vdW-DF2 it had the lowest surface energy of 23 endings of 9 low-index faces that aren't polar, each in its smallest cell, at chemical potentials midway between those of the film's equilibria with its two neighbouring solids. In rev-vdW-DF2's tests of this slab with Cl, CO and an adatom, a finer k-mesh than the energies' moved an energy of adsorption by up to 0.03 eV (1.9%), a wider cell (where the site was the same) by 0.007 eV (0.5%), and more held layers by 0.07 eV (4.5%), where the percentages are of those energies' mean size.", "method": "Plane-wave PAW DFT in our DFT code. rev-vdW-DF2 made the structures and vibrations, from starts that learned potentials proposed, and r²SCAN+rVV10, optB88-vdW and RPBE are single points on those structures. optB88-vdW is close kin to rev-vdW-DF2, so their agreement shows little. RPBE has no dispersion, so it binds large fragments too weakly, to the slab and to each other. A star marks what is adsorbed. Energies are electronic, with no zero-point energy unless they say so. PET-MAD ran with D3 dispersion. The slab is Al66Ti18, with its lowest 48 atoms held, in a cell of 1.40 nm² by 27.5 Å, with a dipole correction. Its k-mesh is 2×2 shifted for structures and 3×3 shifted for energies, which are extrapolated from a Gaussian smearing of 0.2 eV. Each energy had a search for lower electronic states. rev-vdW-DF2's also tested for a magnet, and the other methods have spin only where it found one. In a bond or a structure the slab's atoms are marked (s) and the layer's (l), and z is from the slab's highest atom under the layer alone. Atoms count as bonded within 1.22 times the sum of their covalent radii plus 0.1 Å, and hollows of different stacking aren't told apart. Wavenumbers are with the slab held still, so by the reduced mass the stretch of a bond to one of its atoms is too low, by up to about half where that atom is much the lighter. The layer is held still too, so the stretch of a heavy atom's bond to one of its light atoms can be several times too low. The layer's copies are spectators, and whatever the equation names is added to them. Every structure has that same count, which stay whole on the slab but are arranged anew, and its energy is taken against the layer alone, as its own search arranged it, which needn't be the lowest way. What is added can squeeze the spectators into the rest of a small cell, which can cost more than on a wide face at this coverage. Only a metal atom that is added, bare or in a complex, may bond to spectators, and not if one of its ligands is their like. Any other bond to one counts as another species, and so as another step. Whether such a layer would form, or last at a process's temperature, isn't tested here. Each reactant and product is at its lowest found, in a cell of its own with the whole layer. But AlI3* was sought by landing the free molecule, so a lower form may lie behind a barrier. A path may pass through such a form, and the values still count from the given one.", "the_layer_alone_in_rev-vdW-DF2": {"copies_by_their_bonds": {"Br to 2 Al and 1 Ti": 5, "Br to 1 Al": 4, "Br to 2 Al": 3}, "it_rebuilds_the_face": "It moves atoms of the slab by up to about 1.6 Å."}, "search": "The learned potential PET-MAD began 18 scans and 40 guesses with the bonds half made, tried tops in 64 further arrangements of the spectators, and refined the lowest. DFT tried 1 of its lowest paths, and a lower one may exist. Moves between sites, of the spectators too, are taken to be faster than the step.", "known_errors": ["Against 15 barriers of small molecules on Ru, Rh, Ir and NiAl, derived from measurements (three are those of functionals that match molecular beams, one of them RPBE), the mean absolute error was 0.41 eV (46% of the mean size) in rev-vdW-DF2, 0.50 (55%) in r²SCAN+rVV10, 0.35 (39%) in optB88-vdW and 0.16 (18%) in RPBE. On average rev-vdW-DF2 put the 7 from the gas 0.56 eV (77%) too low, the 5 splittings on the surface 0.29 eV (31%) too low and the 3 recombinations 0.28 eV (22%) too high. In rev-vdW-DF2, 29 differences between them of over 0.2 eV (0.87 on average) were 58% off, and 86% had the right sign. So rev-vdW-DF2 missed our pass mark (0.2 eV and 25%, with differences under 50% off and 85% right in sign). RPBE met it. Trends between faces are barely tested. No measured case had a halogen, a precursor or a large ligand, or was on Mo or a silicide.", "In all 26 whole reactions that were checked against tabulated enthalpies (of metal halides, carbonyls and RuO₄), all four methods put the way from the gaseous precursor to the film too far uphill, by a mean 1.6 to 1.9 eV a molecule (47% to 57% of the mean size). Their spread doesn't show this error, and how it's shared among the steps is unknown.", "That check is of clean faces. Among spectators only two values were checked, water's binding among O on Ru and CO's barrier to burning among O on Rh (with 0.44 of a layer, against the measured 0.5), and the mean absolute error was 0.18 eV (20% of the mean size) in rev-vdW-DF2, 0.33 (37%) in r²SCAN+rVV10, 0.18 (21%) in optB88-vdW and 0.27 (30%) in RPBE. These are too few for a pass.", "A lower arrangement may exist. A fragment that is no step's reactant has seldom had such a start.", "Of 161 random states and tops on covered faces, a search twice as long from another seed found one lower by over 0.1 eV for 29 (18%), by 1.12 eV at most, and only a higher one for 25. It found one for 1 of the 2 that had none.", "In 14 random cases with no spin in the narrower cells, VASP's r²SCAN+rVV10 gave the saddles' heights over their two ends within 0.008 eV of this program's on average (1.0% of their mean size), and 0.04 eV at worst."], "outcome": "The top is a saddle that was converged on DFT's forces, with a negative curvature along its mode. DFT relaxations from its two sides gave the structures before and after it. Those could stop at 0.05 eV/Å, so either may be a shelf and no true minimum.", "top_above_the_free_molecule_eV": {"covered": {"r²SCAN+rVV10": 0.2, "optB88-vdW": -0.07, "RPBE": 1.3, "signs": "differ"}, "clean": {"rev-vdW-DF2": -2.43, "r²SCAN+rVV10": -2.47, "optB88-vdW": -2.37, "RPBE": -1.35}}, "rise_of_the_top_from_the_clean_face_eV": {"r²SCAN+rVV10": 2.67, "optB88-vdW": 2.3, "RPBE": 2.66, "signs": "agree"}, "in_rev-vdW-DF2": {"apart": {}, "along_the_path": {"before": {"eV_against_the_top_on_the_structures_mesh": -0.5, "parting_Al1–I3_Å": 2.63, "bonded": "I to 1 Al; Al to a spectator's Br"}, "top": {"eV_against_the_top_on_the_structures_mesh": 0.0, "parting_Al1–I3_Å": 3.16, "bonded": "I to 1 Al; Al to a spectator's Br (×2)"}, "after": {"eV_against_the_top_on_the_structures_mesh": -0.48, "parting_Al1–I3_Å": 4.4, "bonded": "I to 2 Al; Al to a spectator's Br (×2)"}}, "at_the_top": {"bonds_to_the_slab_Å": {"I3–Al(s)": [2.65]}, "own_bonds_Å": {"Al1–I2": 2.53, "Al1–I3": 3.16, "Al1–I4": 2.52}, "bader_charge_e": 0.15, "bader_charges_e": {"Al1": 2.05, "I2": -0.64, "I3": -0.62, "I4": -0.65}, "work_function_eV": {"the_layer_alone": 5.38, "with_it": 5.66}, "to_the_nearest_spectators_Å": ["Al1–Br(l) 2.46", "Al1–Br(l) 2.63", "I3–Br(l) 3.77"], "structure_Å": "Al1 0.00 0.00 3.44; I2 -1.89 0.41 5.08; I3 -2.46 -0.85 1.65; I4 2.00 -0.55 4.87; Al(s) -1.90 -0.54 -0.93; Br(l) 0.04 2.15 2.26; Br(l) 1.26 -1.14 1.44; Br(l) -0.51 -3.75 0.25"}}, "notes": ["In rev-vdW-DF2 the reactant's state has a rearranged layer and slab, which by themselves lie 0.73 eV below those against which the top is taken. The path wasn't joined to it, so no energy or rate is taken from that state.", "The two faces' tops are bound in unlike ways, so their difference includes a change of path."], "notes_on_the_results": {"doubts": ["The top, with the layer, moves an atom of the slab by about 1.78 Å, so it doesn't simply lie on the face as that was cut."]}, "run_times": ["a search for a fragment's layers with the learned potential PET-MAD (102 atoms): 3,345 s on 16 vCPUs (AMD EPYC).", "anneals by molecular dynamics, and relaxations with a learned potential, and not DFT (96 atoms): 150 s on one shared H100.", "relaxations with a learned potential, and not DFT (96 atoms): 1 s on one shared H100.", "rev-vdW-DF2 relaxation of a slab in our DFT code, 5 runs (96 atoms): 72 to 113 s each on 16 vCPUs (AMD EPYC, Intel Xeon).", "rev-vdW-DF2 single point on a slab in our DFT code, with a search for lower electronic states, 4 runs (96 to 100 atoms): 21 to 243 s each on 16 vCPUs (AMD EPYC).", "a search for a fragment's poses with the learned potential PET-MAD (88 atoms): 531 s on 16 vCPUs (AMD EPYC).", "a search for a step's saddles with the learned potential PET-MAD, 2 runs (88 to 100 atoms): 859 to 2,667 s each on 16 vCPUs (AMD EPYC, Intel Xeon).", "a search for a fragment's poses among spectators with the learned potential PET-MAD (100 atoms): 1,320 s on 16 vCPUs (AMD EPYC).", "rev-vdW-DF2 search for a saddle and its ends in our DFT code, with the learned potential PET-MAD choosing the steps (100 atoms): 420 s on 16 vCPUs (Intel Xeon).", "r²SCAN+rVV10 single point on a slab in our DFT code, with a search for lower electronic states, 2 runs (96 to 100 atoms): 120 to 159 s each on 16 vCPUs (AMD EPYC).", "optB88-vdW single point on a slab in our DFT code, with a search for lower electronic states, 2 runs (96 to 100 atoms): 46 to 78 s each on 16 vCPUs (AMD EPYC, Intel Xeon).", "RPBE single point on a slab in our DFT code, with a search for lower electronic states, 2 runs (96 to 100 atoms): 28 to 51 s each on 16 vCPUs (AMD EPYC).", "rev-vdW-DF2 force constants of an adsorbate by finite differences in our DFT code (100 atoms): 291 s on 16 vCPUs (AMD EPYC)."]}